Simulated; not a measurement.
{"material": "amorphous Ta₆₄Nb₁₆Ti₁₃La₇ oxide", "family": "optical oxide films and glasses", "design": {"base": "Ta", "second": "Ti", "second_percent": 13, "third": "Nb", "third_percent": 16, "fourth": "La", "fourth_percent": 7}, "nominal_atomic_percent": {"La": 2.08, "Nb": 4.75, "O": 70.28, "Ta": 19.02, "Ti": 3.86}, "method": "One cell of this glass, which learned potentials quenched from the melt and DFT then relaxed. One cell's values scatter about the glass's. Springs kept the hot anions from pairing. So fast a quench leaves more disorder than a real glass has, and the composition may really crystallise or unmix. VASP then calculated the cells in r²SCAN+rVV10 at one k-point, without spin. A cell counts as relaxed if no force is over 0.15 eV/Å. A learned potential proposes how the ions follow a strain or a field, and directions in which it slides are pinned. That can leave one cell's modulus a fifth too high. The moduli are Voigt's averages, an upper bound. Neighbours are counted within 1.32 times the cation's usual distance to its three nearest anions, and their means are over the cations. The mean bond length averages each kind of bond's median. The formation energy is from the elements' crystals and molecules, whose runs had their own cutoff and k-meshes, with no correction. The electrons' responses are plain r²SCAN's. The spectrum is of independent electrons on a finer mesh, with the empty bands raised by HSE06's shift. Tauc's line is fitted where α is 30,000 to 200,000 per cm, and no gap is given where it ends well below the cells' lowest transitions. The index is at 633 nm, from ε∞ in a finite field, with that spectrum's dispersion.", "check_against_measurements": {"summary": "Against measurements on dense films and bulk glasses of oxides and oxynitrides, this method's mean error, and its root-mean-square error in a change, were: density 1% low and 5% (45 cases); Young's modulus 18% low and 21% (29 cases); index 1% high and 3% (34 cases); dielectric constant κ 3% low and 37% (76 cases); Tauc gap 13% low and 23% (31 cases, and 1 with no value). Over amorphous materials of all sorts, they were 1% high and 2% for 50 bond lengths, and 1% high and 13% for 53 coordination numbers. No formation energy or thermal conductivity was compared.", "properties": {"density": {"bar": "met", "least_change_taken_as_resolved": "12%"}, "Young's modulus": {"bar": "missed, with an error in a change of 21% (23% among films), against a bar of 11% and 64% for predicting no change", "least_change_taken_as_resolved": "26%"}, "refractive index": {"bar": "missed, with an error in a change of 4.1% among films, against a bar of 3.5% and 19% for predicting no change", "least_change_taken_as_resolved": "7%"}, "dielectric constant κ": {"bar": "missed, with an error in a change of 37% (45% among films), against a bar of 15% and 90% for predicting no change", "least_change_taken_as_resolved": "57%"}, "Tauc gap": {"bar": "missed, with an error in a change of 23%, against a bar of 9% and 39% for predicting no change", "least_change_taken_as_resolved": "26%"}, "mean bond length": {"bar": "missed, with an error in a change of 2.7% among films, against a bar of 2% and 22% for predicting no change", "least_change_taken_as_resolved": "4%"}, "mean coordination number": {"bar": "missed, with an error in a change of 13% (15% among films), against a bar of 10% and 69% for predicting no change", "least_change_taken_as_resolved": "17%"}}}, "atoms_in_the_cell": {"La": 2, "Nb": 5, "O": 71, "Ta": 19, "Ti": 4}, "density_g_per_cm3": 6.686, "youngs_modulus_gpa": 91.455, "mean_coordination": 5.833, "mean_bond_length_angstrom": 2.014, "formation_energy_ev_per_atom": -3.075, "static_dielectric_constant": 19.711, "refractive_index": 2.149, "tauc_gap_ev": 4.359, "bulk_modulus_gpa": 75.047, "shear_modulus_gpa": 35.259, "electronic_dielectric_constant": 4.417, "hse06_gap_between_levels_at_gamma_ev": 4.39, "failures": [], "structure_from_the_learned_potential": {"cubic_cell_side_angstrom": 11.177, "positions_angstrom": {"La": [[1.509, 5.422, 9.073], [4.469, 4.915, 0.787]], "Nb": [[0.727, 5.727, 2.013], [8.896, 7.975, 4.73], [4.851, 4.414, 8.231], [5.29, 7.535, 3.699], [10.523, 1.584, 1.915]], "O": [[1.376, 9.903, 3.673], [5.482, 2.53, 3.699], [5.795, 6.338, 8.464], [3.994, 10.795, 2.14], [3.268, 8.625, 6.617], [1.021, 5.471, 4.029], [0.474, 9.585, 6.763], [10.743, 11.013, 1.105], [8.343, 1.979, 10.48], [9.677, 7.884, 3.022], [2.634, 1.167, 3.602], [6.288, 0.797, 0.889], [0.99, 9.306, 0.086], [2.655, 6.954, 10.909], [0.77, 7.522, 2.024], [6.174, 3.435, 9.169], [9.218, 4.47, 9.92], [5.687, 1.448, 6.133], [9.48, 9.529, 8.358], [3.876, 3.117, 7.28], [8.602, 9.752, 1.598], [1.849, 0.967, 0.261], [8.678, 7.904, 6.803], [5.955, 8.806, 2.382], [6.347, 9.098, 8.112], [3.681, 8.535, 3.737], [6.869, 0.218, 3.139], [3.516, 5.926, 7.418], [10.746, 7.32, 5.806], [5.413, 7.261, 5.627], [9.078, 2.583, 7.869], [3.715, 10.118, 10.789], [6.244, 3.182, 0.839], [0.509, 3.384, 9.069], [3.243, 3.651, 4.586], [1.702, 10.575, 9.127], [8.017, 7.217, 9.751], [8.31, 6.029, 0.993], [9.098, 5.929, 4.775], [4.522, 1.262, 10.215], [8.016, 0.184, 6.676], [1.528, 8.131, 8.587], [4.9, 10.652, 4.827], [2.369, 4.725, 1.875], [0.04, 5.633, 0.16], [7.95, 1.763, 4.775], [5.807, 4.397, 6.279], [3.735, 4.533, 9.711], [7.321, 9.425, 5.317], [2.21, 11.05, 5.752], [3.68, 2.474, 1.52], [10.144, 3.546, 5.414], [5.638, 6.756, 0.113], [10.171, 5.017, 2.557], [10.806, 0.916, 6.269], [7.323, 7.114, 3.702], [4.299, 8.401, 9.137], [0.712, 5.225, 6.917], [7.453, 4.1, 2.985], [9.958, 8.021, 0.196], [10.692, 0.719, 3.687], [6.568, 0.395, 9.167], [0.671, 2.82, 2.717], [10.703, 2.543, 0.325], [9.857, 9.653, 4.894], [6.361, 9.451, 10.854], [4.003, 10.87, 7.929], [10.491, 6.783, 8.903], [8.728, 1.939, 2.128], [4.85, 6.016, 2.9], [10.595, 0.781, 9.527]], "Ta": [[6.569, 1.93, 10.304], [4.844, 3.035, 5.562], [10.533, 8.152, 7.604], [4.579, 7.412, 7.28], [6.853, 2.265, 2.43], [6.862, 10.127, 1.488], [0.22, 10.715, 4.952], [6.737, 0.177, 5.107], [2.436, 8.613, 10.23], [2.304, 10.049, 7.361], [6.254, 7.714, 9.91], [10.096, 2.686, 9.603], [2.506, 2.913, 3.02], [3.641, 0.731, 0.603], [10.963, 5.33, 5.379], [9.329, 2.009, 6.137], [8.418, 5.645, 2.842], [9.45, 6.173, 10.59], [3.283, 10.435, 3.876]], "Ti": [[5.06, 10.509, 9.285], [0.585, 11.121, 10.547], [7.925, 9.601, 7.305], [10.533, 8.912, 1.497]]}}, "structure_relaxed_by_dft": {"cubic_cell_side_angstrom": 11.101, "positions_angstrom": {"La": [[1.462, 5.32, 9.034], [4.53, 4.86, 0.783]], "Nb": [[0.78, 5.715, 2.059], [8.781, 7.964, 4.747], [4.812, 4.392, 8.189], [5.205, 7.452, 3.677], [10.474, 1.571, 1.913]], "O": [[1.309, 9.851, 3.59], [5.397, 2.444, 3.698], [5.699, 6.303, 8.377], [4.095, 10.7, 2.168], [3.141, 8.602, 6.555], [1.159, 5.529, 4.046], [0.414, 9.623, 6.711], [10.615, 10.874, 1.189], [8.348, 1.969, 10.371], [9.585, 7.731, 3.031], [2.554, 1.126, 3.462], [6.255, 0.798, 0.887], [0.916, 9.33, 0.069], [2.532, 6.952, 10.81], [0.81, 7.516, 2.003], [6.149, 3.452, 9.139], [9.28, 4.361, 9.832], [5.707, 1.444, 6.151], [9.424, 9.436, 8.41], [3.836, 3.046, 7.283], [8.505, 9.597, 1.594], [1.893, 0.847, 0.43], [8.637, 7.91, 6.791], [5.865, 8.675, 2.33], [6.318, 9.064, 8.074], [3.584, 8.451, 3.695], [6.85, 0.178, 3.099], [3.401, 5.858, 7.36], [10.707, 7.333, 5.782], [5.324, 7.252, 5.597], [9.022, 2.621, 7.669], [3.722, 10.039, 10.738], [6.282, 3.171, 0.855], [0.583, 3.23, 8.95], [3.168, 3.568, 4.594], [1.695, 10.63, 9.115], [7.94, 7.079, 9.701], [8.272, 5.873, 1.024], [8.977, 5.923, 4.871], [4.531, 1.244, 10.129], [8.059, 0.205, 6.555], [1.456, 8.205, 8.49], [4.862, 10.574, 4.812], [2.418, 4.714, 1.857], [0.028, 5.509, 0.262], [7.867, 1.778, 4.614], [5.718, 4.389, 6.243], [3.688, 4.523, 9.664], [7.254, 9.355, 5.279], [2.198, 11.004, 5.669], [3.731, 2.496, 1.501], [10.106, 3.543, 5.221], [5.555, 6.775, 0.118], [10.157, 5.037, 2.733], [10.823, 0.993, 6.216], [7.241, 7.072, 3.706], [4.231, 8.36, 9.042], [0.589, 5.154, 6.884], [7.4, 4.064, 3.065], [9.91, 7.892, 0.224], [10.544, 0.816, 3.701], [6.584, 0.407, 9.064], [0.66, 2.888, 2.591], [10.836, 2.074, 0.108], [9.77, 9.623, 4.795], [6.317, 9.413, 10.738], [4.001, 10.815, 7.828], [10.45, 6.725, 8.892], [8.715, 2.031, 1.998], [4.803, 5.896, 2.93], [10.438, 0.639, 9.24]], "Ta": [[6.557, 1.927, 10.248], [4.774, 2.983, 5.566], [10.52, 8.108, 7.599], [4.425, 7.376, 7.22], [6.839, 2.239, 2.485], [6.778, 10.021, 1.468], [0.223, 10.67, 4.916], [6.687, 0.172, 5.062], [2.369, 8.641, 10.184], [2.241, 10.065, 7.359], [6.2, 7.669, 9.803], [10.033, 2.558, 9.363], [2.505, 2.912, 2.961], [3.686, 0.714, 0.646], [10.89, 5.351, 5.287], [9.308, 2.014, 5.94], [8.367, 5.624, 2.9], [9.395, 6.075, 10.543], [3.24, 10.346, 3.855]], "Ti": [[5.044, 10.48, 9.205], [0.44, 0.11, 10.541], [7.914, 9.594, 7.331], [10.456, 8.814, 1.532]]}}, "run_times": ["melt and quench on the learned potential PET-MAD-S 1.6 (with VASP's single points, to correct its pressure), 6 runs (101 atoms): 7,502 to 13,390 s each on 4 vCPUs (AMD EPYC).", "r²SCAN+rVV10 relaxation in VASP, 6 runs (101 atoms): 641 to 2,567 s each on 16 vCPUs (AMD EPYC, Intel Xeon).", "r²SCAN response to a field in VASP, 4 runs (101 atoms): 4,491 to 5,390 s each on 16 vCPUs (AMD EPYC, Intel Xeon).", "r²SCAN+rVV10 force constants in VASP, 4 runs (101 atoms): 670 to 1,999 s each on 16 vCPUs (Intel Xeon).", "r²SCAN+rVV10 elastic constants in VASP, 6 runs (101 atoms): 1,033 to 2,485 s each on 16 vCPUs (AMD EPYC, Intel Xeon).", "HSE06 levels in VASP, 4 runs (101 atoms): 321 to 434 s each on 16 vCPUs (AMD EPYC).", "r²SCAN optical spectrum in VASP, 4 runs (101 atoms): 1,030 to 1,432 s each on 16 vCPUs (AMD EPYC).", "r²SCAN response to a field in VASP (again, by damped steps, as the Born charges had missed their sum rule) (101 atoms): 2,950 s on 16 vCPUs (Intel Xeon)."]}